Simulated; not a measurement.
{"formula": "LaYAs", "space_group": "I4/mmm", "property": "Bader charges", "method": {"name": "r²SCAN+rVV10, with Bader's analysis of the density", "program": "our DFT code", "known_error": "In our tests on over 100 crystals, our DFT code's and VASP's mean charges of an element differed by 0.01 e in the median, and by about 0.3 e at most, in perchlorates, where our DFT code's match a calculation with all the electrons."}, "notes": ["A Bader charge is not an oxidation state: in a salt it's usually smaller, and in an alloy it also counts how the atoms share the space.", "Our own script averages the atoms' charges, and gives any maximum of the density on a bond between two like atoms of a non-metal or metalloid to those atoms.", "Electrons between the atoms, as in an electride, count as an atom's unless the density has a maximum there."], "caution": "The crystal's structure or ground state is in some doubt; see the notes after the results.", "structure": {"cell": {"a": 4.267, "c": 16.905}, "sites": [["La", "4c", 0, 0.5, 0], ["Y", "4e", 0, 0, 0.182], ["As", "4e", 0, 0, 0.3544]], "relaxed_in": "r²SCAN+rVV10", "starting_structure": "a calculated one from the Alexandria database"}, "values": {"mean_charges_e": {"La": 0.43, "Y": 1.56, "As": -1.99}, "mean_basin_volumes_Å3": {"La": 25.1, "Y": 18.1, "As": 33.7}}, "ground_state": {"method": "r²SCAN+rVV10", "program": "our DFT code", "energy_above_hull_meV_per_atom": 92, "magnetic_order": "ferromagnetic", "kind_of_order_is_decided_in_this_method": false}, "notes_on_the_results": {"notes": ["The remaining notes are on the crystal's structure and ground state.", "The magnetic order is undecided, since a rougher run with opposed spins, which are slight within the atomic spheres, ended near or below parallel spins and wasn't followed up. DFT often gives a metal weak moments that the real one lacks, so this one's may not be real."]}, "run_times": {"this_property": ["Our DFT code, r²SCAN+rVV10 single point with Bader charges (6 atoms, 512 k-points, spin-polarised): 2.2 min on 4 vCPUs (Intel Xeon)."]}}